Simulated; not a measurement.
{"formula": "La6NiGa2", "space_group": "P-62m", "property": "optical response and colour of a metal", "method": {"name": "r²SCAN", "program": "dft", "known_error": "In our tests on 21 metals, its reflectance near 633 nm missed the measured one by 4 percentage points in the median, but by 19 to 28 in copper, TiN and AuAl₂, and in an earlier test by 38 in VN."}, "notes": ["The spectrum is that of independent particles, without local fields or spin–orbit coupling. The free electrons' damping isn't calculated, but taken as 0.1 eV. The transitions between bands are smeared by 0.1 eV, and their lifetimes, which would smooth peaks and dips, are left out.", "A reflectance is a flat surface's at normal incidence, and the colour is that of its mirror reflection in daylight. They and ε are means over polarisations. The film is free-standing and has that mean ε, and the sunlight is AM1.5G. The sphere is far smaller than the wavelength, and a value for a range is a mean over photon energy.", "r²SCAN misplaces the f levels of La, so the transitions from or to them are unreliable.", "The lowest plasmon is taken as the first energy at which ε₁ rises through zero with an ε₂ under 2, or under 5 if that zero is sharp. The strongest peak of energy loss can lie far higher. Over 8 eV ε₁ often grazes zero, so the plasmon can be many eV wide, and another zero could have counted. Its energy hasn't been tested against measurement."], "values": {"unscreened_plasma_energy_of_free_electrons_eV": 2.56, "least_unscreened_plasma_energy_over_polarisations_eV": 1.98, "polarisation_of_plasmon_and_onset": "along c", "lowest_plasmon_eV": 11.75, "interband_onset_eV": null, "reflectance_percent": {"450 nm": 62, "550 nm": 63, "633 nm": 67, "650 nm": 66}, "permittivity_at_633_nm": {"ε1": -12, "ε2": 23}, "interband_ε2": {"0.5 eV": 106, "0.75 eV": 91, "1 eV": 60, "1.25 eV": 37, "1.5 eV": 31, "2 eV": 22, "3 eV": 9.8, "5 eV": 5.4}, "plasmonic_quality_−ε1/ε2_at_633_nm": 0.5, "colour_CIELAB": {"L*": 84, "a*": 2, "b*": 2, "C*": 3}, "sunlight_absorbed_by_an_opaque_piece_percent": 32, "daylight_through_a_10_nm_film_percent": 23, "width_of_hyperbolic_range_eV": 0.0, "absorption_of_a_small_sphere_in_water_um2_per_um3": {"400 to 700 nm": 17, "700 to 1350 nm": 3.9}, "mean_interband_ε2_from_800_to_2500_nm": 62}, "structure": {"cell": {"a": 8.653, "c": 3.986}, "sites": [["La", "3f", 0.4148, 0, 0], ["La", "3g", 0.7628, 0, 0.5], ["Ni", "1a", 0, 0, 0], ["Ga", "2d", "1/3", "2/3", 0.5]], "relaxed_in": "r²SCAN", "starting_structure": "a calculated one from the Alexandria database"}, "ground_state": {"method": "r²SCAN", "program": "dft", "energy_above_hull_meV_per_atom": 42, "magnetic_order": "none"}, "notes_on_the_results": {"notes": ["The free electrons' plasma energy is 2.56 eV (2.0 across c and 3.4 along c). The plasmon is given for light polarised along c, where the crystal conducts best. With the transitions between bands, the lowest plasmon lies at 11.75 eV, where that polarisation's ε₁ rises through zero and ε₂, with the free electrons' part, is 0.55.", "Up to 8 eV, the mean ε₂ of the transitions between bands has a local peak of 5.7 at 5.8 eV. For light polarised along c, the ε₂ of the transitions between bands is already over 1 at 0.3 eV, the lowest energy that is looked at, so no onset is given. A clear window, in which it stays under 1 just above the plasmon, is looked for only where the plasmon lies under 5 eV.", "At 633 nm, depending on the polarisation, it reflects 65% across c and 71% along c, a contrast of 6 points.", "The absorption of a small sphere of it in water has no strong, clear peak between 0.5 and 5 eV, but rises to 97 μm² per μm³ by 5 eV. The sphere's plasmon needs ε₁ near −3.5 and a small ε₂.", "From 0.3 eV, the lowest energy that is looked at, to 0.77 eV, ε₁ is negative for one polarisation and positive for another. But to count as hyperbolic it has to be larger in size than ε₂ in both, and no such range is 0.05 eV wide. Within that stretch it comes nearest at 0.58 eV, where ε is 25 + 97i across c and −30 + 115i along c."]}, "run_times": {"this_property": ["r²SCAN single point with independent-particle optics (9 atoms, 275 k-points, 205 bands, k·p interpolation between the k-points): 2.0 min on 4 vCPUs (AMD EPYC)."]}}